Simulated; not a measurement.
{"formula": "LaRuSn3", "space_group": "Pm-3n", "property": "vacancy", "of": {"defect": "Sn vacancy", "charge": 0}, "method": {"name": "r²SCAN supercell, relaxed in a fixed cell", "program": "dft", "known_error": "In 25 pure metals the vacancy's energy was 0.3 eV from the measured one on average and up to 1.1 eV off; no alloy or metallic compound was checked, and of magnetic compounds only two oxides, whose O vacancies were 0.3 and 0.9 eV too high."}, "notes": ["The values leave out spin–orbit coupling."], "values": {"formation_energy_with_its_atom_put_in_its_element_eV": null, "element_as": null, "change_of_net_moment_muB": null}, "structure": {"cell": {"a": 9.822}, "sites": [["La", "2a", 0, 0, 0], ["La", "6c", 0.25, 0, 0.5], ["Ru", "8e", 0.25, 0.25, 0.25], ["Sn", "24k", 0, 0.1582, 0.3162]], "relaxed_in": "r²SCAN", "starting_structure": "a measured one from the Crystallography Open Database"}, "ground_state": {"method": "r²SCAN", "program": "dft", "energy_above_hull_meV_per_atom": 0, "magnetic_order": "none"}, "notes_on_the_results": {"notes": ["Its energy isn't settled. Of the 58 atoms over 5.0 Å away, it moves 2 by more than the 0.5 Å that is allowed. The largest such move is La's 0.59 Å, so the supercell may be too small for it, or the crystal unstable. In a supercell of 80 atoms that repeats every 13.9 Å, the calculation gave 1.28 eV for the vacancy, against grey Sn (space group Fd-3m). A lone vacancy's energy in this crystal may be very different, so nothing here counts as a value. A learned potential (PET-OMat) gave DFT its first guess."]}, "run_times": {"this_property": ["The learned potential PET-OMat, relaxations of a supercell with a vacancy (79 atoms, 1 defect position): 92 s on 16 vCPUs (AMD EPYC).", "r²SCAN relaxation in a fixed cell, 3 runs (2×2×2 k-mesh): from 77 s (80 atoms, 7 steps) to 3.0 min (79 atoms, 14 steps) on 16 vCPUs (AMD EPYC), summing to 6.3 min.", "r²SCAN single point, 7 runs: from 44 s (40 atoms, 250 k-points) to 9.0 min (79 atoms, 5×5×5 k-mesh) on 16 vCPUs (AMD EPYC), summing to 16 min.", "r²SCAN single point (40 atoms, 16 k-points): 23 s on 4 vCPUs (AMD EPYC).", "Together these used 6.4 vCPU-hours.", "Its runs, timed or not, include those on the perfect crystal, but not any shared ones behind its element's energy."]}}